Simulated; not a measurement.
{"formula": "Sc2RhGa2", "space_group": "P4/mbm", "property": "orbital make-up of the electronic states", "method": {"name": "r²SCAN, with Löwdin's projections of the states", "program": "our DFT code", "known_error": "In our tests on 61 crystals, our DFT code and VASP agreed within 0.05 eV on a centre and 1 point on a share nine times in ten, but another choice of orbitals often changes a share by 10 to 60% of itself, and typically moves a centre by 0.1 eV, or by 0.3 for an early metal's d and 0.7 for a metal's p."}, "notes": ["Our DFT code projects the states on free atoms' orbitals, made orthogonal by Löwdin's method, and our own script averages over energy, so counts and shares are approximate.", "A shell's centre is the mean energy of the middle 80% of its filled states, over all its element's atoms, and its marks are the means around their 10% and 90% points. Its count includes its share of the bonds, so a formally empty shell has one too.", "Energies are from the Fermi level, and states are counted down to −12 eV, or −17 for Sc 3d, Ga 4s and Ga 4p. A shell may have gaps between its marks, so its centre is a mean and needn't be a level. Weight in a distant band can pull a mark far out, and the centre too.", "Densities of states are of both spins, and are converged to about 5%, except beside narrow peaks and in dips. Those at the Fermi level are averaged over about 0.1 eV, so beside a steep edge they take in its tail.", "The rest of the states lies in shells that aren't named, such as most elements' outer s, or in no orbital, as between the atoms. Most metals' empty p shells aren't projected on, so their neighbours' counts and shares take in part of that weight.", "The d shell of Sc is wide enough to take in part of the neighbours' states, so its weight in the filled states and at the Fermi level can be too high."], "structure": {"cell": {"a": 6.71, "c": 3.9}, "sites": [["Sc", "4g", 0.1728, 0.6728, 0], ["Rh", "2b", 0, 0, 0.5], ["Ga", "4h", 0.3675, 0.8675, 0.5]], "relaxed_in": "r²SCAN", "starting_structure": "a calculated one from the Alexandria database"}, "values": {"filled_shells": {"Sc 3d": {"electrons_per_atom": 1.8, "centre_eV": -1.7, "lower_mark_eV": -5.4, "upper_mark_eV": -0.3}, "Rh 4d": {"electrons_per_atom": 8.4, "centre_eV": -2.11, "lower_mark_eV": -3.4, "upper_mark_eV": -0.9}, "Ga 4s": {"electrons_per_atom": 1.2, "centre_eV": -6.58, "lower_mark_eV": -8.4, "upper_mark_eV": -3.1}, "Ga 4p": {"electrons_per_atom": 2.5, "centre_eV": -2.26, "lower_mark_eV": -5.6, "upper_mark_eV": -0.5}}, "states_at_the_fermi_level_per_eV_per_atom": 0.48, "mean_states_per_eV_per_atom_in_ranges_from_the_fermi_level": {"−1.5 to 0 eV": 0.8, "−0.3 to 0 eV": 0.49, "0 to 0.3 eV": 0.49, "0 to 1.5 eV": 0.55}, "shares_at_the_fermi_level_percent": {"Sc 3d": 55, "Ga 4p": 23, "Rh 4d": 15, "Ga 4s": 1, "the rest": 7}, "states_at_the_fermi_level_per_eV_per_atom_of_its_element": {"Sc 3d": 0.65, "Rh 4d": 0.35, "Ga 4s": 0.008, "Ga 4p": 0.27}}, "ground_state": {"method": "r²SCAN", "program": "our DFT code", "energy_above_hull_meV_per_atom": 82, "magnetic_order": "none"}, "notes_on_the_results": {"notes": ["Within 1.5 eV of the Fermi level the density of states, per eV and atom and averaged over about 0.1 eV, is highest (1.02) at −0.70 eV. Within 1.5 eV of the Fermi level it is lowest (0.44) at +0.55 eV."]}, "run_times": {"this_property": ["Our DFT code, r²SCAN single point with density of states (10 atoms, 324 k-points, 1,700-point k-mesh for the density of states): 23 s on 16 vCPUs (Intel Xeon)."]}}